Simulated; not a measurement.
{"series": "Permittivity and gap: perovskite ATiO₃ with 1 Ca for Ti and 1 O vacancy in 8 formula units, in the lowest arrangement found, stress-free", "what_changes": "A", "about": "These values are gathered from the members' own records, and the series may have further members that aren't given here. A pair of members is compared in the methods that have both. The methods disagree on it if two put it in opposite orders, each by more than any stated margin, and it's otherwise too close to tell if one is within that margin. Signs are counted likewise. A percentage is null where the mean size is within the margin. Agreement between methods doesn't show that they're right.", "quantities": [{"quantity": "1000 over the mean static permittivity", "methods_and_checks": [{"for": ["Ba"], "about": "DFT in VASP at 0 K, in small ordered cells, from structures that the learned potential PET-MAD proposed. Each functional has its own relaxations. A ferroelectric cell's permittivity is that of one frozen domain. So a dopant or strain that makes it more polar can lower it here, and yet raise it at room temperature, by bringing the Curie point nearer. No such permittivity has a check against measurements. Of the checks against measurements that bear on such cells, r²SCAN+rVV10 passed 2 and missed 3, as the members' records say. It missed the check of changes with doping and alloying. A doped cell is one arrangement in one shape of cell, either of which can decide the sign of a change."}, {"for": ["Sr"], "about": "DFT in VASP at 0 K, in small ordered cells, from structures that the learned potential PET-MAD proposed. Each functional has its own relaxations. A ferroelectric cell's permittivity is that of one frozen domain. So a dopant or strain that makes it more polar can lower it here, and yet raise it at room temperature, by bringing the Curie point nearer. No such permittivity has a check against measurements. Of the checks against measurements that bear on such cells, r²SCAN+rVV10 passed 2 and missed 3, as the members' records say. It missed the check of changes with doping and alloying. A doped cell is one arrangement in one shape of cell, either of which can decide the sign of a change. Undoped SrTiO₃ is slightly ferroelectric here in r²SCAN+rVV10 and PBEsol, but not in the LDA, so a change that undoes this can raise its permittivity. The real crystal isn't polar even when cold, because of its ions' quantum motion, which is left out here."}], "members": [{"member": "Ba", "note": "By formal charges, its ions' shifts give a polarisation in µC/cm² of 21.4 in r²SCAN+rVV10, 21.6 in PBEsol and 18.1 in the LDA. Its own record lists a doubt.", "r²SCAN+rVV10": 13.2, "PBEsol": 11.4, "LDA": 13.3}, {"member": "Sr", "note": "By formal charges, its ions' shifts give a polarisation in µC/cm² of 11.9 in r²SCAN+rVV10, 13.7 in PBEsol and 9.8 in the LDA. Its own record lists a doubt.", "r²SCAN+rVV10": 10.7, "PBEsol": 10.9, "LDA": 10.2}], "agreement": {"margin": 0.4, "all methods": {"on_each_member's_sign": {"agree": 2, "disagree": 0}, "on_each_pair's_order": {"agree": 1, "disagree": 0}}, "PBEsol against r²SCAN+rVV10": {"on_each_member's_sign": {"agree": 2, "disagree": 0}, "on_each_pair's_order": {"agree": 1, "disagree": 0}, "mean_difference": -0.8, "mean_absolute_difference_as_percent_of_the_mean_size": 8.4, "mean_absolute_difference_in_changes_between_members_as_percent_of_their_mean_size": 80.0}, "LDA against r²SCAN+rVV10": {"on_each_member's_sign": {"agree": 2, "disagree": 0}, "on_each_pair's_order": {"agree": 1, "disagree": 0}, "mean_difference": -0.2, "mean_absolute_difference_as_percent_of_the_mean_size": 2.5, "mean_absolute_difference_in_changes_between_members_as_percent_of_their_mean_size": 24.0}}}, {"quantity": "the permittivity between fields of ±1 MV/cm along the most polarisable axis", "methods_and_checks": ["DFT in VASP at 0 K, in small ordered cells, from structures that the learned potential PET-MAD proposed. Each functional has its own relaxations. Of the checks against measurements that bear on such cells, r²SCAN+rVV10 passed none and missed 1, as the members' records say. A doped cell is one arrangement in one shape of cell, either of which can decide the sign of a change."], "members": [{"member": "Ba", "note": "Its own record lists a doubt.", "r²SCAN+rVV10": 114.0, "PBEsol": 114.0, "LDA": 107.0}, {"member": "Sr", "note": "The field switches it in every functional. Its own record lists a doubt.", "r²SCAN+rVV10": 204.0, "PBEsol": 215.0, "LDA": 181.0}], "agreement": {"margin": 5.4, "all methods": {"on_each_member's_sign": {"agree": 2, "disagree": 0}, "on_each_pair's_order": {"agree": 1, "disagree": 0}}, "PBEsol against r²SCAN+rVV10": {"on_each_member's_sign": {"agree": 2, "disagree": 0}, "on_each_pair's_order": {"agree": 1, "disagree": 0}, "mean_difference": 5.5, "mean_absolute_difference_as_percent_of_the_mean_size": 3.5, "mean_absolute_difference_in_changes_between_members_as_percent_of_their_mean_size": 12.2}, "LDA against r²SCAN+rVV10": {"on_each_member's_sign": {"agree": 2, "disagree": 0}, "on_each_pair's_order": {"agree": 1, "disagree": 0}, "mean_difference": -15.0, "mean_absolute_difference_as_percent_of_the_mean_size": 9.4, "mean_absolute_difference_in_changes_between_members_as_percent_of_their_mean_size": 17.8}}}, {"quantity": "the gap, in eV", "methods_and_checks": ["DFT in VASP at 0 K, in small ordered cells, from structures that the learned potential PET-MAD proposed. Each functional has its own relaxations, but for the hybrids and any G₀W₀, which are on the r²SCAN+rVV10 structures. Of the checks against measurements that bear on such cells, HSE06 passed 1 and missed none, as the members' records say. A doped cell is one arrangement in one shape of cell, either of which can decide the sign of a change."], "members": [{"member": "Ba", "note": "Its own record lists a doubt.", "r²SCAN+rVV10": 2.77, "PBEsol": 2.37, "LDA": 2.23, "HSE06": 3.93, "dielectric-dependent hybrid": 4.15}, {"member": "Sr", "note": "Its own record lists a doubt.", "r²SCAN+rVV10": 2.41, "PBEsol": 2.09, "LDA": 1.95, "HSE06": 3.56, "dielectric-dependent hybrid": 3.7}], "agreement": {"margin": 0.02, "all methods": {"on_each_member's_sign": {"agree": 2, "disagree": 0}, "on_each_pair's_order": {"agree": 1, "disagree": 0}}, "PBEsol against r²SCAN+rVV10": {"on_each_member's_sign": {"agree": 2, "disagree": 0}, "on_each_pair's_order": {"agree": 1, "disagree": 0}, "mean_difference": -0.36, "mean_absolute_difference_as_percent_of_the_mean_size": 13.9, "mean_absolute_difference_in_changes_between_members_as_percent_of_their_mean_size": 22.2}, "LDA against r²SCAN+rVV10": {"on_each_member's_sign": {"agree": 2, "disagree": 0}, "on_each_pair's_order": {"agree": 1, "disagree": 0}, "mean_difference": -0.5, "mean_absolute_difference_as_percent_of_the_mean_size": 19.3, "mean_absolute_difference_in_changes_between_members_as_percent_of_their_mean_size": 22.2}, "HSE06 against r²SCAN+rVV10": {"on_each_member's_sign": {"agree": 2, "disagree": 0}, "on_each_pair's_order": {"agree": 1, "disagree": 0}, "mean_difference": 1.16, "mean_absolute_difference_as_percent_of_the_mean_size": 44.6, "mean_absolute_difference_in_changes_between_members_as_percent_of_their_mean_size": 2.8}, "dielectric-dependent hybrid against r²SCAN+rVV10": {"on_each_member's_sign": {"agree": 2, "disagree": 0}, "on_each_pair's_order": {"agree": 1, "disagree": 0}, "mean_difference": 1.34, "mean_absolute_difference_as_percent_of_the_mean_size": 51.5, "mean_absolute_difference_in_changes_between_members_as_percent_of_their_mean_size": 25.0}}}]}